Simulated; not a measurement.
{"formula": "K4Y3PaS8", "space_group": "R-3m", "property": "electric field gradients and quadrupole couplings", "method": {"name": "r²SCAN+rVV10", "program": "dft", "known_error": "In our tests on 74 crystals, none a known magnet or with a U, 83 quadrupole couplings lay typically 10% from the measured ones, but small ones can be far off, and in four salts with nearly degenerate d orbitals Fe's Mössbauer splittings were mostly 1.6 to 3 times too large."}, "notes": ["The gradients are for atoms at rest. Vzz is the tensor's principal value of largest size. A coupling is the size of eQVzz/h, for the isotope's tabulated quadrupole moment Q (Stone, IAEA, INDC(NDS)-0833, 2021). A site's number counts its element's sites in the structure's order.", "Spin–orbit coupling is left out, which can move the gradients at and beside Pa. In our tests it moved some heavy elements' by next to nothing, and Bi's in Bi₂Se₃ by over half.", "The gradients are those of the magnetic state, whose order, uneven filling of the orbitals or slight distortion can give a site a gradient or an asymmetry that the structure's symmetry forbids. Where it makes a site's atoms differ, the largest is given. An NQR line leaves out the hyperfine field of that order, which would split it.", "The remaining notes are on the crystal's structure and ground state.", "Few compounds of Pa have been made, so a missing competing phase is likelier than usual.", "A partly filled 5f shell has several states in r²SCAN, and a calculation can end in one that is up to 0.1 eV per atom above the lowest, with another gap and another ranking of the magnetic orders.", "r²SCAN+rVV10 can give a metal moments that are too large, or that the real one lacks, and can choose the wrong order."], "caution": "Some of these results are doubtful; see the notes after them.", "structure": {"cell": {"a": 8.065, "c": 21.842}, "sites": [["K", "3a", 0, 0, 0], ["K", "9e", 0.5, 0, 0], ["Y", "9d", 0.5, 0, 0.5], ["Pa", "3b", 0, 0, 0.5], ["S", "6c", 0, 0, 0.235], ["S", "18h", 0.167, 0.833, 0.569]], "relaxed_in": "r²SCAN+rVV10", "starting_structure": "a calculated one from the Alexandria database"}, "values": {"sites": {"K1": {"Vzz_1e21_V_per_m2": -1.83, "asymmetry": 0.0, "Vzz_axis": "along c", "isotope": "39K", "quadrupole_coupling_size_MHz": 2.67, "highest_NQR_line_MHz": 1.34}, "K2": {"Vzz_1e21_V_per_m2": -1.75, "asymmetry": 0.11, "Vzz_axis": "along c", "isotope": "39K", "quadrupole_coupling_size_MHz": 2.56, "highest_NQR_line_MHz": 1.28}, "Y": {"Vzz_1e21_V_per_m2": 1.82, "asymmetry": 0.57}, "Pa": {"Vzz_1e21_V_per_m2": null}, "S1": {"Vzz_1e21_V_per_m2": -0.11, "asymmetry": 0.0, "isotope": "33S", "quadrupole_coupling_size_MHz": 0.18, "highest_NQR_line_MHz": 0.09}, "S2": {"Vzz_1e21_V_per_m2": -0.88, "asymmetry": 0.13, "isotope": "33S", "quadrupole_coupling_size_MHz": 1.48, "highest_NQR_line_MHz": 0.742}}}, "ground_state": {"method": "r²SCAN+rVV10", "program": "dft", "energy_above_hull_meV_per_atom": 34, "magnetic_order": "ferromagnetic"}, "notes_on_the_results": {"notes": ["In 10²¹ V/m², Vzz comes out as +9.4 (asymmetry 0.00) at Pa. That isn't given as a value, since the f shell may be partly filled, and this calculation can't be relied on for which of its orbitals are filled.", "At Y, S1 and S2, a coarser mesh of k-points may change the gradient by up to a quarter, or by 0.04 × 10²¹ V/m² where it is small.", "The remaining notes are on the crystal's structure and ground state.", "The ground state's moments on protactinium are the spins alone, without the orbital moments that spin–orbit coupling brings. The real moments on protactinium, and their order, may be quite different, or they may vanish.", "The ground state's Fermi level lies about 0.6 eV above a gap of about 2.4 eV, with 2 electrons between them for every 16 atoms. r²SCAN puts the filled 5f levels of protactinium too high and the empty ones too low, which can close a gap, and then makes its magnetic order unreliable."]}, "run_times": {"this_property": ["r²SCAN+rVV10 single point with electric field gradients, 2 runs (16 atoms, spin-polarised): 66 s (6×6×6 k-mesh) and 88 s (448 k-points) on 16 vCPUs (Intel Xeon)."]}}